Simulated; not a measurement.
{"material": "amorphous Zr₀.₆Si₀.₄O₁.₂₂N₀.₅₂ on GaN", "family": "amorphous insulators on GaN and silicon carbide", "design": {"channel": "GaN", "host": "Zr", "guest": "Si", "share": 0.4, "nitrogen": 0.3}, "what": "one periodic stack of amorphous Zr₀.₆Si₀.₄O₁.₂₂N₀.₅₂ and GaN(0001), with two interfaces", "formula": "Ga120Zr25H18N144O57Si17", "method": "Quenched from the melt with the learned potential PET-MAD, and partly relaxed in r²SCAN with the channel's inner planes held. The barriers use this stack's line-up, HSE06 edges for the channel, and dielectric-dependent PBE0 edges for the vibrating glass. The channel is two mirrored halves, whose backs are capped with hydrogen and face each other across a gap.", "check_against_measurements": {"summary": "Barriers for holes were compared with 18 photoemission values from three groups, mostly of simple oxides on GaN. A change of insulator within one group's values was 0.63 eV off, against 1.03 eV for predicting no change, but among the metal oxides alone it was hardly better than predicting no change. Barriers for electrons failed the same check (1.6 eV off, no better than no change), and oxynitrides, the interface's own dipole and the other properties are unchecked.", "properties": {"barrier for holes": {"bar": "missed, with an error in a change of 0.63 eV, where 0.5 was allowed and predicting no change gives 1.03", "least_change_taken_as_resolved": "0.65 eV"}}, "failed": {"barrier for electrons": "an error in a change of 1.63 eV, against a bar of 0.50 and 1.60 for predicting no change"}}, "known_limit": "Against 12 measured cases on GaN and SiC, ten of this method's conduction edges were within about 0.8 eV, as often high as low. MgO's was about 3 eV too low, and that of an oxide of Al and Ti 1.5 eV too high. So a change in the barrier for electrons between insulators was no better than predicting none.", "caveats": ["By our own rule, a cell is partly crystallised if its cations' strongest Bragg peak is over half a perfect crystal's. Glassy ones have 0.15 to 0.4 of it, and some lie between.", "The hybrid's gaps of these glasses can miss those of real films by about 2 eV either way. Silica's is 9.9 eV against a measured 8.9 (Afanas'ev and Stesmans, 2000), and MgO's barriers on GaN are 2.3 eV for holes and 0.1 for electrons, against a measured 1.2 and 2.8 (Supardan and colleagues, 2019)."], "against_photoemission": "This very pair wasn't compared. In the check's ZrO₂ on GaN, the insulator's conduction edge over the channel's valence edge is 0.32 eV below one group's measured value, and the barrier for holes is 0.75 eV above one group's measured value. Nitrogen moves the valence edge, and this design may miss by another amount.", "quench_ps": 13.8, "partly_crystallised": false, "strongest_bragg_peak_of_the_cations": 0.296, "barriers_ev": {"electrons": 1.527, "holes": 0.262}, "r2scan_gap_at_one_k_point_ev": 1.842, "largest_force_left_ev_angstrom": 0.101, "structure_from_learned_potential": {"lattice_angstrom": [[9.567, 5.524, 0.0], [-9.567, 5.524, 0.0], [0.0, 0.0, 45.869]], "sites_fractional": [["Ga", 0.9977, 0.5089, 0.6111], ["Ga", 0.1655, 0.8374, 0.6048], ["Ga", 0.0034, 0.0055, 0.6126], ["Ga", 0.1534, 0.3319, 0.6109], ["Ga", 0.3265, 0.6626, 0.6137], ["Ga", 0.3363, 0.1763, 0.612], ["Ga", 0.4964, 0.5042, 0.6106], ["Ga", 0.6677, 0.8415, 0.6144], ["Ga", 0.4949, 0.9996, 0.6127], ["Ga", 0.6676, 0.3343, 0.612], ["Ga", 0.8233, 0.6618, 0.6136], ["Ga", 0.8451, 0.1776, 0.6087], ["N", 0.1673, 0.6718, 0.5968], ["N", 0.3319, 0.0053, 0.5967], ["N", 0.1671, 0.1717, 0.5974], ["N", 0.3246, 0.4968, 0.5979], ["N", 0.4958, 0.8317, 0.6], ["N", 0.5041, 0.3395, 0.5977], ["N", 0.6672, 0.6753, 0.5985], ["N", 0.837, 0.0056, 0.5984], ["N", 0.6674, 0.165, 0.599], ["N", 0.8293, 0.5035, 0.597], ["N", 0.993, 0.8306, 0.5992], ["N", 0.9979, 0.3464, 0.5948], ["Ga", 0.1671, 0.6657, 0.5543], ["Ga", 0.3346, 0.0021, 0.5542], ["Ga", 0.1671, 0.1675, 0.5552], ["Ga", 0.3318, 0.4994, 0.5553], ["Ga", 0.4994, 0.8325, 0.5563], ["Ga", 0.5008, 0.3343, 0.5552], ["Ga", 0.6674, 0.6683, 0.5557], ["Ga", 0.8335, 1.0, 0.5553], ["Ga", 0.6666, 0.1667, 0.5554], ["Ga", 0.8329, 0.5006, 0.555], ["Ga", 0.997, 0.8324, 0.555], ["Ga", 0.0002, 0.3351, 0.5535], ["N", 0.0, 0.5, 0.5411], ["N", 0.1667, 0.8333, 0.5411], ["N", 0.0, 0.0, 0.5411], ["N", 0.1667, 0.3333, 0.5411], ["N", 0.3333, 0.6667, 0.5411], ["N", 0.3333, 0.1667, 0.5411], ["N", 0.5, 0.5, 0.5411], ["N", 0.6667, 0.8333, 0.5411], ["N", 0.5, 0.0, 0.5411], ["N", 0.6667, 0.3333, 0.5411], ["N", 0.8333, 0.6667, 0.5411], ["N", 0.8333, 0.1667, 0.5411], ["Ga", 0.0, 0.5, 0.4984], ["Ga", 0.1667, 0.8333, 0.4984], ["Ga", 0.0, 0.0, 0.4984], ["Ga", 0.1667, 0.3333, 0.4984], ["Ga", 0.3333, 0.6667, 0.4984], ["Ga", 0.3333, 0.1667, 0.4984], ["Ga", 0.5, 0.5, 0.4984], ["Ga", 0.6667, 0.8333, 0.4984], ["Ga", 0.5, 0.0, 0.4984], ["Ga", 0.6667, 0.3333, 0.4984], ["Ga", 0.8333, 0.6667, 0.4984], ["Ga", 0.8333, 0.1667, 0.4984], ["N", 0.1667, 0.6667, 0.4845], ["N", 0.3333, 1.0, 0.4845], ["N", 0.1667, 0.1667, 0.4845], ["N", 0.3333, 0.5, 0.4845], ["N", 0.5, 0.8333, 0.4845], ["N", 0.5, 0.3333, 0.4845], ["N", 0.6667, 0.6667, 0.4845], ["N", 0.8333, 1.0, 0.4845], ["N", 0.6667, 0.1667, 0.4845], ["N", 0.8333, 0.5, 0.4845], ["N", 0.0, 0.8333, 0.4845], ["N", 1.0, 0.3333, 0.4845], ["Ga", 0.1667, 0.6667, 0.4418], ["Ga", 0.3333, 1.0, 0.4418], ["Ga", 0.1667, 0.1667, 0.4418], ["Ga", 0.3333, 0.5, 0.4418], ["Ga", 0.5, 0.8333, 0.4418], ["Ga", 0.5, 0.3333, 0.4418], ["Ga", 0.6667, 0.6667, 0.4418], ["Ga", 0.8333, 1.0, 0.4418], ["Ga", 0.6667, 0.1667, 0.4418], ["Ga", 0.8333, 0.5, 0.4418], ["Ga", 0.0, 0.8333, 0.4418], ["Ga", 1.0, 0.3333, 0.4418], ["N", 0.0, 0.5, 0.4279], ["N", 0.1667, 0.8333, 0.4279], ["N", 0.0, 0.0, 0.4279], ["N", 0.1667, 0.3333, 0.4279], ["N", 0.3333, 0.6667, 0.4279], ["N", 0.3333, 0.1667, 0.4279], ["N", 0.5, 0.5, 0.4279], ["N", 0.6667, 0.8333, 0.4279], ["N", 0.5, 0.0, 0.4279], ["N", 0.6667, 0.3333, 0.4279], ["N", 0.8333, 0.6667, 0.4279], ["N", 0.8333, 0.1667, 0.4279], ["Ga", 0.0, 0.5, 0.3852], ["Ga", 0.1667, 0.8333, 0.3852], ["Ga", 0.0, 0.0, 0.3852], ["Ga", 0.1667, 0.3333, 0.3852], ["Ga", 0.3333, 0.6667, 0.3852], ["Ga", 0.3333, 0.1667, 0.3852], ["Ga", 0.5, 0.5, 0.3852], ["Ga", 0.6667, 0.8333, 0.3852], ["Ga", 0.5, 0.0, 0.3852], ["Ga", 0.6667, 0.3333, 0.3852], ["Ga", 0.8333, 0.6667, 0.3852], ["Ga", 0.8333, 0.1667, 0.3852], ["N", 0.1667, 0.6667, 0.3712], ["N", 0.3333, 1.0, 0.3712], ["N", 0.1667, 0.1667, 0.3712], ["N", 0.3333, 0.5, 0.3712], ["N", 0.5, 0.8333, 0.3712], ["N", 0.5, 0.3333, 0.3712], ["N", 0.6667, 0.6667, 0.3712], ["N", 0.8333, 1.0, 0.3712], ["N", 0.6667, 0.1667, 0.3712], ["N", 0.8333, 0.5, 0.3712], ["N", 0.0, 0.8333, 0.3712], ["N", 1.0, 0.3333, 0.3712], ["H", 0.3333, 1.0, 0.349], ["H", 0.1667, 0.1667, 0.349], ["H", 0.3333, 0.5, 0.349], ["H", 0.5, 0.8333, 0.349], ["H", 0.6667, 0.6667, 0.349], ["H", 0.6667, 0.1667, 0.349], ["H", 0.8333, 0.5, 0.349], ["H", 0.0, 0.8333, 0.349], ["H", 1.0, 0.3333, 0.349], ["Ga", 0.0025, 0.5045, 0.9976], ["Ga", 0.1684, 0.833, 0.0004], ["Ga", 0.0002, 0.0028, 0.0041], ["Ga", 0.1685, 0.3301, 0.9999], ["Ga", 0.341, 0.672, 0.9972], ["Ga", 0.3384, 0.1667, 0.0013], ["Ga", 0.5063, 0.4998, 0.0001], ["Ga", 0.6709, 0.8358, 0.0044], ["Ga", 0.5017, 0.9991, 0.0004], ["Ga", 0.6665, 0.3318, 0.0006], ["Ga", 0.8374, 0.6751, 0.9977], ["Ga", 0.8325, 0.1657, 0.9996], ["N", 0.1721, 0.6667, 0.013], ["N", 0.3359, 0.9978, 0.0146], ["N", 0.17, 0.1694, 0.0153], ["N", 0.3345, 0.4998, 0.0118], ["N", 0.5013, 0.8335, 0.015], ["N", 0.5022, 0.3339, 0.0148], ["N", 0.6709, 0.6672, 0.0142], ["N", 0.8354, 0.0043, 0.0161], ["N", 0.6677, 0.1657, 0.0151], ["N", 0.8343, 0.5045, 0.0122], ["N", 0.0027, 0.8354, 0.0143], ["N", 0.0029, 0.3354, 0.0115], ["Ga", 0.1679, 0.6663, 0.0558], ["Ga", 0.3339, 0.9994, 0.0568], ["Ga", 0.1678, 0.1679, 0.0574], ["Ga", 0.3335, 0.5006, 0.0557], ["Ga", 0.499, 0.8333, 0.057], ["Ga", 0.5005, 0.3333, 0.0569], ["Ga", 0.6677, 0.6659, 0.0568], ["Ga", 0.8336, 0.0015, 0.0579], ["Ga", 0.6665, 0.1662, 0.0569], ["Ga", 0.8336, 0.5009, 0.0556], ["Ga", 0.0002, 0.8326, 0.0568], ["Ga", 0.0003, 0.3339, 0.0556], ["N", 0.0, 0.5, 0.0706], ["N", 0.1667, 0.8333, 0.0706], ["N", 0.0, 0.0, 0.0706], ["N", 0.1667, 0.3333, 0.0706], ["N", 0.3333, 0.6667, 0.0706], ["N", 0.3333, 0.1667, 0.0706], ["N", 0.5, 0.5, 0.0706], ["N", 0.6667, 0.8333, 0.0706], ["N", 0.5, 0.0, 0.0706], ["N", 0.6667, 0.3333, 0.0706], ["N", 0.8333, 0.6667, 0.0706], ["N", 0.8333, 0.1667, 0.0706], ["Ga", 0.0, 0.5, 0.1132], ["Ga", 0.1667, 0.8333, 0.1132], ["Ga", 0.0, 0.0, 0.1132], ["Ga", 0.1667, 0.3333, 0.1132], ["Ga", 0.3333, 0.6667, 0.1132], ["Ga", 0.3333, 0.1667, 0.1132], ["Ga", 0.5, 0.5, 0.1132], ["Ga", 0.6667, 0.8333, 0.1132], ["Ga", 0.5, 0.0, 0.1132], ["Ga", 0.6667, 0.3333, 0.1132], ["Ga", 0.8333, 0.6667, 0.1132], ["Ga", 0.8333, 0.1667, 0.1132], ["N", 0.1667, 0.6667, 0.1272], ["N", 0.3333, 1.0, 0.1272], ["N", 0.1667, 0.1667, 0.1272], ["N", 0.3333, 0.5, 0.1272], ["N", 0.5, 0.8333, 0.1272], ["N", 0.5, 0.3333, 0.1272], ["N", 0.6667, 0.6667, 0.1272], ["N", 0.8333, 1.0, 0.1272], ["N", 0.6667, 0.1667, 0.1272], ["N", 0.8333, 0.5, 0.1272], ["N", 0.0, 0.8333, 0.1272], ["N", 1.0, 0.3333, 0.1272], ["Ga", 0.1667, 0.6667, 0.1699], ["Ga", 0.3333, 1.0, 0.1699], ["Ga", 0.1667, 0.1667, 0.1699], ["Ga", 0.3333, 0.5, 0.1699], ["Ga", 0.5, 0.8333, 0.1699], ["Ga", 0.5, 0.3333, 0.1699], ["Ga", 0.6667, 0.6667, 0.1699], ["Ga", 0.8333, 1.0, 0.1699], ["Ga", 0.6667, 0.1667, 0.1699], ["Ga", 0.8333, 0.5, 0.1699], ["Ga", 0.0, 0.8333, 0.1699], ["Ga", 1.0, 0.3333, 0.1699], ["N", 0.0, 0.5, 0.1838], ["N", 0.1667, 0.8333, 0.1838], ["N", 0.0, 0.0, 0.1838], ["N", 0.1667, 0.3333, 0.1838], ["N", 0.3333, 0.6667, 0.1838], ["N", 0.3333, 0.1667, 0.1838], ["N", 0.5, 0.5, 0.1838], ["N", 0.6667, 0.8333, 0.1838], ["N", 0.5, 0.0, 0.1838], ["N", 0.6667, 0.3333, 0.1838], ["N", 0.8333, 0.6667, 0.1838], ["N", 0.8333, 0.1667, 0.1838], ["Ga", 0.0, 0.5, 0.2265], ["Ga", 0.1667, 0.8333, 0.2265], ["Ga", 0.0, 0.0, 0.2265], ["Ga", 0.1667, 0.3333, 0.2265], ["Ga", 0.3333, 0.6667, 0.2265], ["Ga", 0.3333, 0.1667, 0.2265], ["Ga", 0.5, 0.5, 0.2265], ["Ga", 0.6667, 0.8333, 0.2265], ["Ga", 0.5, 0.0, 0.2265], ["Ga", 0.6667, 0.3333, 0.2265], ["Ga", 0.8333, 0.6667, 0.2265], ["Ga", 0.8333, 0.1667, 0.2265], ["N", 0.1667, 0.6667, 0.2404], ["N", 0.3333, 1.0, 0.2404], ["N", 0.1667, 0.1667, 0.2404], ["N", 0.3333, 0.5, 0.2404], ["N", 0.5, 0.8333, 0.2404], ["N", 0.5, 0.3333, 0.2404], ["N", 0.6667, 0.6667, 0.2404], ["N", 0.8333, 1.0, 0.2404], ["N", 0.6667, 0.1667, 0.2404], ["N", 0.8333, 0.5, 0.2404], ["N", 0.0, 0.8333, 0.2404], ["N", 1.0, 0.3333, 0.2404], ["H", 0.3333, 1.0, 0.2627], ["H", 0.1667, 0.1667, 0.2627], ["H", 0.3333, 0.5, 0.2627], ["H", 0.5, 0.8333, 0.2627], ["H", 0.6667, 0.6667, 0.2627], ["H", 0.6667, 0.1667, 0.2627], ["H", 0.8333, 0.5, 0.2627], ["H", 0.0, 0.8333, 0.2627], ["H", 1.0, 0.3333, 0.2627], ["N", 0.1773, 0.6958, 0.6986], ["O", 0.7837, 0.607, 0.6553], ["O", 0.7381, 0.22, 0.8052], ["N", 0.8883, 0.3675, 0.756], ["O", 0.0547, 0.7611, 0.8339], ["O", 0.869, 0.7824, 0.899], ["Si", 0.2388, 0.0277, 0.7565], ["O", 0.3784, 0.0716, 0.8973], ["O", 0.6365, 0.2828, 0.962], ["O", 0.1233, 0.0291, 0.9222], ["Si", 0.0159, 0.0917, 0.8687], ["N", 0.621, 0.8664, 0.9136], ["Zr", 0.8529, 0.103, 0.8177], ["O", 0.4599, 0.3194, 0.8789], ["O", 0.1979, 0.1929, 0.802], ["Si", 0.3994, 0.0814, 0.6709], ["Si", 0.1788, 0.0956, 0.6694], ["O", 0.2693, 0.6184, 0.6516], ["Si", 0.5426, 0.8495, 0.9474], ["Zr", 0.4878, 0.4978, 0.8544], ["Zr", 0.3696, 0.5048, 0.9392], ["O", 0.0299, 0.2631, 0.6439], ["O", 0.8143, 0.6875, 0.8098], ["O", 0.7136, 0.5247, 0.7534], ["Zr", 0.2314, 0.3722, 0.7908], ["N", 0.9915, 0.5376, 0.6515], ["O", 0.8852, 0.1692, 0.6927], ["N", 0.2722, 0.91, 0.7368], ["O", 0.5087, 0.872, 0.7011], ["Zr", 0.7315, 0.9458, 0.6941], ["O", 0.9113, 0.0488, 0.899], ["O", 0.1564, 0.8195, 0.96], ["N", 0.1636, 0.2187, 0.6899], ["N", 0.3765, 0.0969, 0.8398], ["O", 0.1394, 0.3085, 0.7503], ["N", 0.5279, 0.3828, 0.8118], ["Zr", 0.9834, 0.6635, 0.9328], ["O", 0.2047, 0.6074, 0.7528], ["Si", 0.5204, 0.7347, 0.8899], ["Si", 0.1554, 0.1355, 0.9497], ["N", 0.2983, 0.1329, 0.962], ["O", 0.6574, 0.9336, 0.7992], ["N", 0.5147, 0.9908, 0.9567], ["Si", 0.8301, 0.488, 0.6647], ["O", 0.916, 0.9994, 0.7222], ["Zr", 0.5078, 0.0172, 0.7325], ["O", 0.8776, 0.4901, 0.8121], ["N", 0.3955, 0.6917, 0.9562], ["N", 0.0221, 0.3504, 0.8083], ["Zr", 0.3036, 0.343, 0.7226], ["Zr", 0.682, 0.3733, 0.8877], ["O", 0.7554, 0.283, 0.864], ["Si", 0.946, 0.657, 0.8062], ["Zr", 0.5164, 0.1957, 0.8054], ["Zr", 0.353, 0.6891, 0.7192], ["O", 0.5239, 0.4002, 0.707], ["O", 0.8011, 0.1626, 0.9599], ["Si", 0.6597, 0.1603, 0.9491], ["N", 0.4557, 0.8221, 0.7594], ["Si", 0.0478, 0.2737, 0.6796], ["O", 0.0712, 0.9582, 0.7637], ["N", 0.7022, 0.0265, 0.7402], ["Si", 0.8816, 0.3635, 0.7941], ["Zr", 0.9222, 0.1912, 0.7413], ["O", 0.4075, 0.7728, 0.8725], ["Si", 0.3452, 0.1527, 0.8719], ["Zr", 0.5959, 0.5509, 0.7852], ["Zr", 0.2627, 0.7928, 0.7792], ["Zr", 0.1718, 0.0245, 0.8224], ["Zr", 0.0136, 0.567, 0.7369], ["N", 0.4318, 0.5585, 0.8973], ["O", 0.8411, 0.5094, 0.9084], ["O", 0.2522, 0.42, 0.838], ["Zr", 0.2869, 0.9822, 0.9344], ["O", 0.306, 0.1791, 0.741], ["O", 0.9947, 0.0413, 0.9641], ["N", 0.3436, 0.1818, 0.6525], ["N", 0.0376, 0.6876, 0.7749], ["O", 0.4045, 0.4611, 0.764], ["O", 0.0345, 0.0061, 0.6514], ["Si", 0.1656, 0.8405, 0.7065], ["O", 0.6767, 0.0072, 0.8506], ["O", 0.511, 0.1446, 0.6991], ["O", 0.9982, 0.5337, 0.9586], ["O", 0.7253, 0.7625, 0.7048], ["O", 0.684, 0.859, 0.9642], ["O", 0.6967, 0.8869, 0.6533], ["O", 0.3191, 0.7711, 0.8211], ["O", 0.9117, 0.0942, 0.7784], ["O", 0.4975, 0.5462, 0.6488], ["O", 0.6713, 0.1876, 0.9139], ["O", 0.4206, 0.5608, 0.7076], ["Zr", 0.8899, 0.8359, 0.7415], ["O", 0.7064, 0.3425, 0.6513], ["Si", 0.0889, 0.3849, 0.8436], ["O", 0.15, 0.7691, 0.9014], ["Zr", 0.8446, 0.8899, 0.9313], ["N", 0.9317, 0.9714, 0.8405], ["O", 0.6883, 0.5358, 0.8624], ["O", 0.1901, 0.3031, 0.9541], ["O", 0.5669, 0.1981, 0.7578], ["N", 0.1788, 0.1169, 0.8658], ["Zr", 0.816, 0.758, 0.8562], ["Si", 0.6329, 0.8877, 0.7643], ["Si", 0.1325, 0.5666, 0.6723], ["O", 0.8642, 0.7308, 0.9572], ["O", 0.4604, 0.0038, 0.6512], ["O", 0.9992, 0.7625, 0.7172], ["O", 0.4948, 0.623, 0.8141], ["N", 0.9798, 0.2259, 0.8601], ["N", 0.1038, 0.4331, 0.6956], ["Zr", 0.7696, 0.1255, 0.8841], ["O", 0.5141, 0.4963, 0.96], ["N", 0.6204, 0.7363, 0.8606], ["Zr", 0.1999, 0.7263, 0.8625], ["O", 0.1024, 0.5241, 0.8598], ["Zr", 0.5203, 0.8081, 0.8307], ["Zr", 0.6559, 0.3586, 0.7288], ["Zr", 0.5968, 0.5813, 0.684], ["N", 0.3124, 0.0128, 0.7884], ["N", 0.2245, 0.9768, 0.6837], ["O", 0.6946, 0.7784, 0.7628], ["O", 0.8264, 0.4725, 0.7009]]}, "structure_after_r2scan": {"lattice_angstrom": [[9.567, 5.524, 0.0], [-9.567, 5.524, 0.0], [0.0, 0.0, 45.869]], "sites_fractional": [["Ga", 0.9982, 0.5076, 0.611], ["Ga", 0.1663, 0.8364, 0.6054], ["Ga", 0.0032, 0.0021, 0.6123], ["Ga", 0.153, 0.3291, 0.6111], ["Ga", 0.3263, 0.659, 0.6135], ["Ga", 0.3369, 0.1734, 0.6124], ["Ga", 0.4969, 0.5018, 0.6108], ["Ga", 0.6687, 0.8395, 0.6141], ["Ga", 0.4966, 0.9972, 0.6125], ["Ga", 0.6684, 0.3308, 0.6118], ["Ga", 0.8231, 0.6581, 0.614], ["Ga", 0.8494, 0.1759, 0.6109], ["N", 0.1681, 0.6708, 0.5968], ["N", 0.3332, 0.0038, 0.5966], ["N", 0.1679, 0.1696, 0.5976], ["N", 0.3254, 0.494, 0.5978], ["N", 0.4957, 0.8285, 0.5997], ["N", 0.5046, 0.337, 0.5979], ["N", 0.6675, 0.6726, 0.5986], ["N", 0.8382, 0.0042, 0.5982], ["N", 0.6702, 0.1624, 0.5992], ["N", 0.8294, 0.501, 0.5968], ["N", 0.9927, 0.8272, 0.5988], ["N", 0.9993, 0.345, 0.595], ["Ga", 0.1672, 0.6658, 0.5545], ["Ga", 0.3346, 0.0019, 0.5544], ["Ga", 0.1674, 0.1675, 0.5554], ["Ga", 0.3318, 0.4989, 0.5554], ["Ga", 0.4993, 0.8321, 0.5564], ["Ga", 0.5009, 0.334, 0.5554], ["Ga", 0.6676, 0.6681, 0.5559], ["Ga", 0.8338, 0.0004, 0.5555], ["Ga", 0.6676, 0.1663, 0.5558], ["Ga", 0.8328, 0.5004, 0.5551], ["Ga", 0.9969, 0.8318, 0.5552], ["Ga", 1.0, 0.3348, 0.5538], ["N", 0.0, 0.5, 0.5411], ["N", 0.1667, 0.8333, 0.5411], ["N", 0.0, 0.0, 0.5411], ["N", 0.1667, 0.3333, 0.5411], ["N", 0.3333, 0.6667, 0.5411], ["N", 0.3333, 0.1667, 0.5411], ["N", 0.5, 0.5, 0.5411], ["N", 0.6667, 0.8333, 0.5411], ["N", 0.5, 0.0, 0.5411], ["N", 0.6667, 0.3333, 0.5411], ["N", 0.8333, 0.6667, 0.5411], ["N", 0.8333, 0.1667, 0.5411], ["Ga", 0.0, 0.5, 0.4984], ["Ga", 0.1667, 0.8333, 0.4984], ["Ga", 0.0, 0.0, 0.4984], ["Ga", 0.1667, 0.3333, 0.4984], ["Ga", 0.3333, 0.6667, 0.4984], ["Ga", 0.3333, 0.1667, 0.4984], ["Ga", 0.5, 0.5, 0.4984], ["Ga", 0.6667, 0.8333, 0.4984], ["Ga", 0.5, 0.0, 0.4984], ["Ga", 0.6667, 0.3333, 0.4984], ["Ga", 0.8333, 0.6667, 0.4984], ["Ga", 0.8333, 0.1667, 0.4984], ["N", 0.1667, 0.6667, 0.4845], ["N", 0.3333, 1.0, 0.4845], ["N", 0.1667, 0.1667, 0.4845], ["N", 0.3333, 0.5, 0.4845], ["N", 0.5, 0.8333, 0.4845], ["N", 0.5, 0.3333, 0.4845], ["N", 0.6667, 0.6667, 0.4845], ["N", 0.8333, 1.0, 0.4845], ["N", 0.6667, 0.1667, 0.4845], ["N", 0.8333, 0.5, 0.4845], ["N", 0.0, 0.8333, 0.4845], ["N", 1.0, 0.3333, 0.4845], ["Ga", 0.1667, 0.6667, 0.4418], ["Ga", 0.3333, 1.0, 0.4418], ["Ga", 0.1667, 0.1667, 0.4418], ["Ga", 0.3333, 0.5, 0.4418], ["Ga", 0.5, 0.8333, 0.4418], ["Ga", 0.5, 0.3333, 0.4418], ["Ga", 0.6667, 0.6667, 0.4418], ["Ga", 0.8333, 1.0, 0.4418], ["Ga", 0.6667, 0.1667, 0.4418], ["Ga", 0.8333, 0.5, 0.4418], ["Ga", 0.0, 0.8333, 0.4418], ["Ga", 1.0, 0.3333, 0.4418], ["N", 0.0, 0.5, 0.4279], ["N", 0.1667, 0.8333, 0.4279], ["N", 0.0, 0.0, 0.4279], ["N", 0.1667, 0.3333, 0.4279], ["N", 0.3333, 0.6667, 0.4279], ["N", 0.3333, 0.1667, 0.4279], ["N", 0.5, 0.5, 0.4279], ["N", 0.6667, 0.8333, 0.4279], ["N", 0.5, 0.0, 0.4279], ["N", 0.6667, 0.3333, 0.4279], ["N", 0.8333, 0.6667, 0.4279], ["N", 0.8333, 0.1667, 0.4279], ["Ga", 0.0, 0.5, 0.3852], ["Ga", 0.1667, 0.8333, 0.3852], ["Ga", 0.0, 0.0, 0.3852], ["Ga", 0.1667, 0.3333, 0.3852], ["Ga", 0.3333, 0.6667, 0.3852], ["Ga", 0.3333, 0.1667, 0.3852], ["Ga", 0.5, 0.5, 0.3852], ["Ga", 0.6667, 0.8333, 0.3852], ["Ga", 0.5, 0.0, 0.3852], ["Ga", 0.6667, 0.3333, 0.3852], ["Ga", 0.8333, 0.6667, 0.3852], ["Ga", 0.8333, 0.1667, 0.3852], ["N", 0.1667, 0.6667, 0.3712], ["N", 0.3333, 1.0, 0.3712], ["N", 0.1667, 0.1667, 0.3712], ["N", 0.3333, 0.5, 0.3712], ["N", 0.5, 0.8333, 0.3712], ["N", 0.5, 0.3333, 0.3712], ["N", 0.6667, 0.6667, 0.3712], ["N", 0.8333, 1.0, 0.3712], ["N", 0.6667, 0.1667, 0.3712], ["N", 0.8333, 0.5, 0.3712], ["N", 0.0, 0.8333, 0.3712], ["N", 1.0, 0.3333, 0.3712], ["H", 0.3333, 1.0, 0.349], ["H", 0.1667, 0.1667, 0.349], ["H", 0.3333, 0.5, 0.349], ["H", 0.5, 0.8333, 0.349], ["H", 0.6667, 0.6667, 0.349], ["H", 0.6667, 0.1667, 0.349], ["H", 0.8333, 0.5, 0.349], ["H", 0.0, 0.8333, 0.349], ["H", 1.0, 0.3333, 0.349], ["Ga", 0.0006, 0.5012, 0.9976], ["Ga", 0.1663, 0.8293, 0.0002], ["Ga", 0.9983, 0.9998, 0.004], ["Ga", 0.1663, 0.3265, 0.9997], ["Ga", 0.3394, 0.6689, 0.997], ["Ga", 0.3367, 0.1636, 0.001], ["Ga", 0.5042, 0.4966, 0.9999], ["Ga", 0.6693, 0.8331, 0.004], ["Ga", 0.5004, 0.9956, 0.0], ["Ga", 0.6644, 0.3282, 0.0001], ["Ga", 0.8359, 0.6718, 0.9976], ["Ga", 0.8307, 0.1631, 0.9995], ["N", 0.1704, 0.6635, 0.013], ["N", 0.3345, 0.9946, 0.0144], ["N", 0.1683, 0.1664, 0.0153], ["N", 0.3326, 0.4968, 0.012], ["N", 0.5001, 0.8308, 0.0149], ["N", 0.5008, 0.331, 0.0146], ["N", 0.6692, 0.6646, 0.014], ["N", 0.8338, 0.0019, 0.016], ["N", 0.6659, 0.1629, 0.0151], ["N", 0.8323, 0.5014, 0.0121], ["N", 0.0012, 0.8328, 0.0142], ["N", 0.0011, 0.3324, 0.0116], ["Ga", 0.1677, 0.666, 0.0557], ["Ga", 0.3338, 0.999, 0.0566], ["Ga", 0.1676, 0.1676, 0.0573], ["Ga", 0.3331, 0.5001, 0.0556], ["Ga", 0.4988, 0.8331, 0.0569], ["Ga", 0.5003, 0.333, 0.0567], ["Ga", 0.6675, 0.6657, 0.0566], ["Ga", 0.8332, 0.0012, 0.0577], ["Ga", 0.6662, 0.1659, 0.0568], ["Ga", 0.8331, 0.5005, 0.0554], ["Ga", 0.0, 0.8323, 0.0567], ["Ga", 0.0001, 0.3335, 0.0556], ["N", 0.0, 0.5, 0.0706], ["N", 0.1667, 0.8333, 0.0706], ["N", 0.0, 0.0, 0.0706], ["N", 0.1667, 0.3333, 0.0706], ["N", 0.3333, 0.6667, 0.0706], ["N", 0.3333, 0.1667, 0.0706], ["N", 0.5, 0.5, 0.0706], ["N", 0.6667, 0.8333, 0.0706], ["N", 0.5, 0.0, 0.0706], ["N", 0.6667, 0.3333, 0.0706], ["N", 0.8333, 0.6667, 0.0706], ["N", 0.8333, 0.1667, 0.0706], ["Ga", 0.0, 0.5, 0.1132], ["Ga", 0.1667, 0.8333, 0.1132], ["Ga", 0.0, 0.0, 0.1132], ["Ga", 0.1667, 0.3333, 0.1132], ["Ga", 0.3333, 0.6667, 0.1132], ["Ga", 0.3333, 0.1667, 0.1132], ["Ga", 0.5, 0.5, 0.1132], ["Ga", 0.6667, 0.8333, 0.1132], ["Ga", 0.5, 0.0, 0.1132], ["Ga", 0.6667, 0.3333, 0.1132], ["Ga", 0.8333, 0.6667, 0.1132], ["Ga", 0.8333, 0.1667, 0.1132], ["N", 0.1667, 0.6667, 0.1272], ["N", 0.3333, 1.0, 0.1272], ["N", 0.1667, 0.1667, 0.1272], ["N", 0.3333, 0.5, 0.1272], ["N", 0.5, 0.8333, 0.1272], ["N", 0.5, 0.3333, 0.1272], ["N", 0.6667, 0.6667, 0.1272], ["N", 0.8333, 1.0, 0.1272], ["N", 0.6667, 0.1667, 0.1272], ["N", 0.8333, 0.5, 0.1272], ["N", 0.0, 0.8333, 0.1272], ["N", 1.0, 0.3333, 0.1272], ["Ga", 0.1667, 0.6667, 0.1699], ["Ga", 0.3333, 1.0, 0.1699], ["Ga", 0.1667, 0.1667, 0.1699], ["Ga", 0.3333, 0.5, 0.1699], ["Ga", 0.5, 0.8333, 0.1699], ["Ga", 0.5, 0.3333, 0.1699], ["Ga", 0.6667, 0.6667, 0.1699], ["Ga", 0.8333, 1.0, 0.1699], ["Ga", 0.6667, 0.1667, 0.1699], ["Ga", 0.8333, 0.5, 0.1699], ["Ga", 0.0, 0.8333, 0.1699], ["Ga", 1.0, 0.3333, 0.1699], ["N", 0.0, 0.5, 0.1838], ["N", 0.1667, 0.8333, 0.1838], ["N", 0.0, 0.0, 0.1838], ["N", 0.1667, 0.3333, 0.1838], ["N", 0.3333, 0.6667, 0.1838], ["N", 0.3333, 0.1667, 0.1838], ["N", 0.5, 0.5, 0.1838], ["N", 0.6667, 0.8333, 0.1838], ["N", 0.5, 0.0, 0.1838], ["N", 0.6667, 0.3333, 0.1838], ["N", 0.8333, 0.6667, 0.1838], ["N", 0.8333, 0.1667, 0.1838], ["Ga", 0.0, 0.5, 0.2265], ["Ga", 0.1667, 0.8333, 0.2265], ["Ga", 0.0, 0.0, 0.2265], ["Ga", 0.1667, 0.3333, 0.2265], ["Ga", 0.3333, 0.6667, 0.2265], ["Ga", 0.3333, 0.1667, 0.2265], ["Ga", 0.5, 0.5, 0.2265], ["Ga", 0.6667, 0.8333, 0.2265], ["Ga", 0.5, 0.0, 0.2265], ["Ga", 0.6667, 0.3333, 0.2265], ["Ga", 0.8333, 0.6667, 0.2265], ["Ga", 0.8333, 0.1667, 0.2265], ["N", 0.1667, 0.6667, 0.2404], ["N", 0.3333, 1.0, 0.2404], ["N", 0.1667, 0.1667, 0.2404], ["N", 0.3333, 0.5, 0.2404], ["N", 0.5, 0.8333, 0.2404], ["N", 0.5, 0.3333, 0.2404], ["N", 0.6667, 0.6667, 0.2404], ["N", 0.8333, 1.0, 0.2404], ["N", 0.6667, 0.1667, 0.2404], ["N", 0.8333, 0.5, 0.2404], ["N", 0.0, 0.8333, 0.2404], ["N", 1.0, 0.3333, 0.2404], ["H", 0.3333, 1.0, 0.2627], ["H", 0.1667, 0.1667, 0.2627], ["H", 0.3333, 0.5, 0.2627], ["H", 0.5, 0.8333, 0.2627], ["H", 0.6667, 0.6667, 0.2627], ["H", 0.6667, 0.1667, 0.2627], ["H", 0.8333, 0.5, 0.2627], ["H", 0.0, 0.8333, 0.2627], ["H", 1.0, 0.3333, 0.2627], ["N", 0.1767, 0.6813, 0.6984], ["O", 0.7803, 0.5969, 0.6552], ["O", 0.734, 0.2024, 0.8048], ["N", 0.8796, 0.3502, 0.7553], ["O", 0.0517, 0.7434, 0.8333], ["O", 0.8644, 0.7696, 0.8991], ["Si", 0.2323, 0.0082, 0.7567], ["O", 0.3753, 0.0574, 0.8976], ["O", 0.6324, 0.2758, 0.9617], ["O", 0.1191, 0.0184, 0.9225], ["Si", 0.0135, 0.0777, 0.8684], ["N", 0.6173, 0.8564, 0.9132], ["Zr", 0.8488, 0.0875, 0.8171], ["O", 0.4571, 0.3045, 0.8785], ["O", 0.189, 0.1706, 0.8018], ["Si", 0.3983, 0.0688, 0.671], ["Si", 0.1776, 0.0827, 0.6695], ["O", 0.2613, 0.5986, 0.6504], ["Si", 0.5404, 0.843, 0.9469], ["Zr", 0.4838, 0.4831, 0.854], ["Zr", 0.3624, 0.4968, 0.9391], ["O", 0.0168, 0.2445, 0.6431], ["O", 0.8109, 0.6719, 0.8098], ["O", 0.7072, 0.5089, 0.7532], ["Zr", 0.225, 0.3508, 0.7907], ["N", 0.9892, 0.5314, 0.6514], ["O", 0.8791, 0.1525, 0.693], ["N", 0.2679, 0.8922, 0.737], ["O", 0.5045, 0.8535, 0.7008], ["Zr", 0.7259, 0.9286, 0.6941], ["O", 0.9081, 0.0357, 0.8987], ["O", 0.154, 0.8105, 0.96], ["N", 0.1586, 0.2057, 0.689], ["N", 0.3735, 0.079, 0.8401], ["O", 0.134, 0.2919, 0.7497], ["N", 0.5203, 0.3659, 0.8121], ["Zr", 0.979, 0.6524, 0.9322], ["O", 0.1995, 0.5907, 0.7522], ["Si", 0.5171, 0.7219, 0.8899], ["Si", 0.151, 0.1273, 0.9496], ["N", 0.2946, 0.1266, 0.9619], ["O", 0.6544, 0.9173, 0.7989], ["N", 0.5123, 0.9851, 0.9565], ["Si", 0.8277, 0.4793, 0.6648], ["O", 0.9091, 0.9803, 0.7217], ["Zr", 0.5034, 0.0007, 0.7327], ["O", 0.8704, 0.4722, 0.8118], ["N", 0.3935, 0.6861, 0.9562], ["N", 0.0167, 0.3343, 0.8077], ["Zr", 0.2991, 0.3235, 0.7226], ["Zr", 0.6786, 0.3597, 0.8871], ["O", 0.752, 0.2692, 0.8634], ["Si", 0.9411, 0.6396, 0.806], ["Zr", 0.5095, 0.179, 0.8058], ["Zr", 0.3505, 0.6726, 0.7191], ["O", 0.5185, 0.3793, 0.7075], ["O", 0.7983, 0.1581, 0.96], ["Si", 0.6568, 0.1542, 0.9487], ["N", 0.4509, 0.8037, 0.7591], ["Si", 0.0393, 0.257, 0.6793], ["O", 0.0642, 0.9382, 0.7629], ["N", 0.696, 0.009, 0.7401], ["Si", 0.8758, 0.347, 0.7936], ["Zr", 0.917, 0.1742, 0.7412], ["O", 0.4029, 0.7571, 0.8724], ["Si", 0.3426, 0.1373, 0.8717], ["Zr", 0.5894, 0.5337, 0.7852], ["Zr", 0.2555, 0.7737, 0.7793], ["Zr", 0.1648, 0.0052, 0.8229], ["Zr", 0.0103, 0.5507, 0.7362], ["N", 0.429, 0.5462, 0.8976], ["O", 0.8358, 0.4968, 0.9086], ["O", 0.2463, 0.4029, 0.8371], ["Zr", 0.283, 0.9736, 0.9347], ["O", 0.298, 0.1587, 0.7408], ["O", 0.9903, 0.0334, 0.964], ["N", 0.3435, 0.1705, 0.6529], ["N", 0.0318, 0.6681, 0.7746], ["O", 0.3987, 0.4419, 0.7641], ["O", 0.0372, 0.9925, 0.6505], ["Si", 0.1636, 0.8251, 0.7064], ["O", 0.6738, 0.9921, 0.8504], ["O", 0.51, 0.1283, 0.6992], ["O", 0.9954, 0.5244, 0.9585], ["O", 0.7195, 0.744, 0.7037], ["O", 0.6815, 0.8534, 0.964], ["O", 0.7, 0.8866, 0.6525], ["O", 0.3156, 0.7547, 0.821], ["O", 0.908, 0.0769, 0.778], ["O", 0.4955, 0.5363, 0.6491], ["O", 0.6693, 0.1778, 0.9136], ["O", 0.4148, 0.541, 0.7078], ["Zr", 0.8845, 0.8173, 0.741], ["O", 0.7053, 0.334, 0.6509], ["Si", 0.0836, 0.3689, 0.8429], ["O", 0.1438, 0.7536, 0.901], ["Zr", 0.8415, 0.8791, 0.9309], ["N", 0.9304, 0.9557, 0.8406], ["O", 0.6839, 0.5221, 0.8622], ["O", 0.1846, 0.2949, 0.9545], ["O", 0.5598, 0.1799, 0.758], ["N", 0.1768, 0.1033, 0.8658], ["Zr", 0.811, 0.7434, 0.856], ["Si", 0.628, 0.8702, 0.7641], ["Si", 0.1282, 0.5529, 0.672], ["O", 0.8618, 0.7228, 0.9571], ["O", 0.457, 0.9906, 0.6508], ["O", 0.9969, 0.747, 0.7166], ["O", 0.4944, 0.6086, 0.8143], ["N", 0.9756, 0.2103, 0.8596], ["N", 0.0935, 0.4168, 0.6945], ["Zr", 0.766, 0.1125, 0.8836], ["O", 0.5068, 0.4884, 0.9601], ["N", 0.6157, 0.7216, 0.8607], ["Zr", 0.1967, 0.7106, 0.8621], ["O", 0.0982, 0.508, 0.8594], ["Zr", 0.517, 0.7942, 0.8304], ["Zr", 0.6543, 0.3414, 0.7296], ["Zr", 0.5901, 0.5604, 0.6846], ["N", 0.3039, 0.9936, 0.7887], ["N", 0.2235, 0.9637, 0.6838], ["O", 0.6898, 0.7616, 0.7623], ["O", 0.8221, 0.4604, 0.7007]]}, "definitions": "The barrier for holes is the channel's valence edge less the insulator's, and that for electrons is the insulator's conduction edge less the channel's. By our own rule, the glass's valence edge passes over one filled level for every 20 anions, which in oxides usually puts it 0.2 to 0.7 eV under the highest, and with nitrogen can put it further. Its conduction edge passes over up to as many empty levels that are spread over fewer than ten atoms.", "run_times": ["r²SCAN and HSE06 on the channel's crystal (4 atoms): 11 s on 16 vCPUs (Intel Xeon).", "melt, quench and vibrations of the glass with PET-MAD, 6 runs (110 atoms): 3,071 to 3,466 s each on 4 vCPUs (AMD EPYC).", "r²SCAN relaxation of the glass in the DFT code, 6 runs (110 atoms): 198 to 617 s each on 16 vCPUs (AMD EPYC, Intel Xeon).", "levels of the glass in the DFT code, once with HSE06 and twice with dielectric-dependent PBE0, 6 runs (110 atoms): 205 to 353 s each on 16 vCPUs (AMD EPYC, Intel Xeon).", "melt and quench of the insulator on the channel with PET-MAD, 10 runs (291 atoms): 1,126 to 1,804 s each on 16 vCPUs (AMD EPYC, Intel Xeon).", "r²SCAN relaxation of the stack in the DFT code, 10 runs (381 atoms): 379 to 1,571 s each on 16 vCPUs (Intel Xeon)."]}